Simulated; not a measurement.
{"formula": "CuIn2AsTe2", "space_group": "I-4m2", "property": "core-level binding energy in X-ray photoemission", "of": {"line": "Cu 2p3/2"}, "method": {"name": "HSE06 without the valence electrons' spin–orbit coupling, with a core electron taken out of one atom in a supercell of 48 atoms, and the valence electrons relaxed (ΔSCF)", "program": "dft", "known_error": "In our tests without moments, this calculation in HSE06 put 15 measured lines of elements past Ti too low by 0.4 to 2.8 eV, so only differences between one element's crystals should be set against measurements."}, "notes": ["The hole leaves the supercell charged. The DFT code adds 0.13 eV for its periodic images, with the electrons' permittivity of 13.5 to 14.0 that it gives in r²SCAN.", "Counted from the valence band's top, an energy tells as much of that top as of the atom's charge, and a spectrum that is counted from the Fermi level would lie higher.", "If the valence band's top is mainly of the p states of Te, spin–orbit coupling would raise it, and the energy with it, by tenths of an eV.", "The energies are the calculation's own, with no measured line to set their scale. In the supercell, the DFT code's search for a lower state of the electrons was off. Satellites, vibrations and surfaces are left out.", "The remaining notes are on the crystal's structure and ground state.", "r²SCAN+rVV10 puts Cu's and Ag's filled d levels too high, so such a compound's gap is typically 0.6 to 1.1 eV too narrow, and can close.", "With spin–orbit coupling a gap in r²SCAN+rVV10 is usually too narrow, so it needn't be nearer the real one than the gap without."], "values": {"binding_energy_from_the_valence_band_top_eV": 929.93, "counted_from": "the valence band's top"}, "structure": {"cell": {"a": 4.356, "c": 18.507}, "sites": [["Cu", "2a", 0, 0, 0], ["In", "4e", 0, 0, 0.3309], ["As", "2c", 0, 0.5, 0.25], ["Te", "4f", 0, 0.5, 0.5735]], "relaxed_in": "r²SCAN+rVV10", "starting_structure": "a calculated one, made by putting other elements into a structure from the Materials Project or the Crystallography Open Database and relaxing it with the learned potential PET-OMat"}, "ground_state": {"method": "r²SCAN+rVV10", "program": "dft", "energy_above_hull_meV_per_atom": 2, "magnetic_order": "none"}, "notes_on_the_results": {"notes": ["The same calculation in plain r²SCAN gives 935.66 eV. Part of that difference is the core's own, and alike in all of the element's crystals."]}, "run_times": {"this_property": ["HSE06 single point (6 atoms, 72 k-points): 30 s on 16 vCPUs (AMD EPYC).", "r²SCAN DFPT permittivity and Born charges with their ground state (6 atoms, 243 k-points, 6,561-point k-mesh for the density and further k-points of its own for the field's response): 40 s on 16 vCPUs (AMD EPYC).", "pydefect, image-charge correction: 1 s on 4 vCPUs (AMD EPYC).", "HSE06 ΔSCF core-level binding energy from a ground state and a spin-polarised core-hole run (48 atoms, 9 k-points): 40 min on 32 vCPUs (AMD EPYC).", "r²SCAN+rVV10 single point (6 atoms, 72 k-points): 12 s on 4 vCPUs (AMD EPYC).", "r²SCAN single point (6 atoms, 72 k-points): 13 s on 4 vCPUs (AMD EPYC).", "r²SCAN ΔSCF core-level binding energy from a ground state and a spin-polarised core-hole run (48 atoms, 9 k-points): 2.6 min on 16 vCPUs (AMD EPYC).", "Together these used 22 vCPU-hours."]}}